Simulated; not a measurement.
{"formula": "C8H10N6O5", "space_group": "P2_1", "property": "relaxed structure and formation energy", "method": {"name": "r²SCAN+rVV10", "program": "dft", "known_error": "On molecular and organic crystals with hydrogen in our tests, none with a Hubbard U, it put 14 formation energies 0.1 eV per atom below their measured enthalpies, and made volumes 5% too small, on average. Its competing phases and elements may have used any of our builds. Put on one zero, their energies agreed within 0.13 meV per atom in nine of ten, but about one magnetic run in fifty ended in another state."}, "notes": ["The hull is built from a list of measured and predicted phases of these elements, in the same method. Most of those were relaxed by a learned potential and then loosely by DFT, which in a few left the potential's cell as it was.", "The formation energy leaves out zero-point energy, which matters with so much hydrogen, and in our tests those of compounds rich in N–H bonds lay 0.06 to 0.19 eV per atom below their measured enthalpies.", "The cohesive energy is relative to free atoms, and not to free molecules.", "An organic compound can lie far above the hull and still keep, since its bonds change only over high barriers.", "The groups are judged by their atoms' distances, and leave out bonds to metals.", "A label such as C1 counts that element's sites, in the structure's order.", "The formation energy is relative to graphite, H₂ molecules, O₂ molecules and N₂ molecules.", "Our list of phases has no other structure of this formula, so none was compared.", "In a crystal of molecules, the gap in r²SCAN+rVV10 was typically 35 to 45% narrower than by G₀W₀ in our tests."], "structure": {"cell": {"a": 6.612, "b": 12.936, "c": 7.07, "beta": 113.77}, "sites": [["C", "2a", 0.007, 0, 0.4493], ["C", "2a", 0.0363, 0.0832, 0.5773], ["C", "2a", 0.1785, 0.8368, 0.9262], ["C", "2a", 0.3551, 0.0049, 0.625], ["C", "2a", 0.3631, 0.1789, 0.0352], ["C", "2a", 0.3732, 0.1555, 0.8479], ["C", "2a", 0.3654, 0.7643, 0.9729], ["C", "2a", 0.4061, 0.4823, 0.2839], ["H", "2a", 0.0745, 0.6409, 0.4069], ["H", "2a", 0.0765, 0.8159, 0.009], ["H", "2a", 0.0771, 0.8374, 0.7607], ["H", "2a", 0.2402, 0.824, 0.4135], ["H", "2a", 0.24, 0.9151, -0.0252], ["H", "2a", 0.3125, 0.5429, 0.3198], ["H", "2a", 0.3435, 0.4753, 0.1161], ["H", "2a", 0.3782, 0.7448, 0.5772], ["H", "2a", 0.3789, 0.4093, 0.3466], ["H", "2a", 0.4024, 0.721, 0.2772], ["O", "2a", 0.0638, 0.0837, 0.0105], ["O", "2a", 0.1909, 0.3829, 0.7937], ["O", "2a", 0.2469, 0.1683, 0.295], ["O", "2a", 0.2919, 0.7516, 0.4268], ["O", "2a", 0.3668, 0.5088, 0.7216], ["N", "2a", 0.1957, 0.4617, 0.6978], ["N", "2a", 0.2015, 0.9528, 0.4787], ["N", "2a", 0.2161, 0.1411, 0.1188], ["N", "2a", 0.2592, 0.0858, 0.6904], ["N", "2a", 0.4539, 0.7107, 0.1538], ["N", "2a", 0.4734, 0.7456, 0.8553]], "relaxed_in": "r²SCAN+rVV10", "before_relaxation": {"source": "a measured one from the Crystallography Open Database", "space_group": "P2_1", "cell": {"a": 6.595, "b": 13.492, "c": 7.203, "beta": 113.08}, "sites": [["C", "2a", 0.0127, 0, 0.4542], ["C", "2a", 0.0389, 0.0824, 0.5689], ["C", "2a", 0.1941, 0.8363, 0.9538], ["C", "2a", 0.3578, 0.0036, 0.6326], ["C", "2a", 0.3653, 0.1744, 0.0196], ["C", "2a", 0.3717, 0.1534, 0.8376], ["C", "2a", 0.3758, 0.7632, 0.995], ["C", "2a", 0.4027, 0.4799, 0.2704], ["H", "2a", 0.058, 0.6342, 0.426], ["H", "2a", 0.0947, 0.8137, 0.0166], ["H", "2a", 0.1119, 0.8424, 0.8077], ["H", "2a", 0.235, 0.8192, 0.426], ["H", "2a", 0.2562, 0.9009, 0.0099], ["H", "2a", 0.3186, 0.5299, 0.3087], ["H", "2a", 0.3561, 0.4797, 0.1234], ["H", "2a", 0.371, 0.7512, 0.582], ["H", "2a", 0.376, 0.4144, 0.3153], ["H", "2a", 0.418, 0.7213, 0.264], ["O", "2a", 0.077, 0.0761, 0.0061], ["O", "2a", 0.1832, 0.3845, 0.7794], ["O", "2a", 0.2544, 0.159, 0.2823], ["O", "2a", 0.2974, 0.7516, 0.4462], ["O", "2a", 0.359, 0.5103, 0.7227], ["N", "2a", 0.19, 0.4624, 0.6932], ["N", "2a", 0.2074, 0.9508, 0.4921], ["N", "2a", 0.2225, 0.134, 0.1091], ["N", "2a", 0.2614, 0.0848, 0.6852], ["N", "2a", 0.4613, 0.7111, 0.1703], ["N", "2a", 0.4785, 0.7424, 0.8744]]}}, "values": {"formation_energy_eV_per_atom": -0.203, "energy_above_hull_meV_per_atom": 392, "cohesive_energy_eV_per_atom": 4.62, "band_gap_eV": 2.59, "gap_is_direct": true, "least_direct_gap_eV": 2.59, "density_g_per_cm3": 1.62, "volume_Å3_per_atom": 9.54, "magnetic_order": "none", "covalent_groups_of_non_metals_per_formula_unit": {"C8H8N6O4": 1, "H2O": 1}, "dimensions_of_bonding": 0, "is_polar": true, "nearest_neighbours_Å": {"H–O": 0.99, "H–N": 1.07, "C–H": 1.08, "O–N": 1.23, "C–N": 1.31}, "neighbours": {"C1, C4, C5, C6 and C7": "2 N at 1.31 to 1.41 Å and 1 C at 1.37 to 1.48 Å", "C2": "1 H at 1.08 Å, 1 N at 1.36 Å and 1 C at 1.37 Å (N–C–C 104°)", "C3 and C8": "3 H at 1.09 Å and 1 C at 1.47 to 1.48 Å", "H1, H2, H3, H5, H6, H7 and H9": "1 C at 1.08 to 1.09 Å", "H4 and H8": "1 O at 0.99 Å, facing 1 N at 1.77 to 1.81 Å (O–H···N 161 to 166°)", "H10": "1 N at 1.07 Å, facing 1 O at 1.56 Å (N–H···O 168°)", "O1, O2, O3 and O5": "1 N at 1.23 to 1.24 Å", "O4": "2 H at 0.99 Å (102° apart)", "N1 and N3": "2 O at 1.23 to 1.24 Å (124° apart) and 1 C at 1.41 Å", "N2 and N6": "2 C at 1.31 to 1.36 Å (105 to 106° apart)", "N4": "3 C (1 at 1.36, 1 at 1.39 and 1 at 1.40 Å)", "N5": "1 H at 1.07 Å and 2 C at 1.35 and 1.36 Å (C–N–C 108°)"}, "lowest_mixture_of_other_formulas": [{"formula": "NH4HCO3", "space_group": "Pccn", "share_of_atoms": 0.431, "formation_energy_eV_per_atom": -0.965, "structure_is_from": "the Materials Project"}, {"formula": "NH4CH2O2N", "space_group": "Ibam", "share_of_atoms": 0.237, "formation_energy_eV_per_atom": -0.731, "structure_is_from": "the Materials Project"}, {"formula": "C", "share_of_atoms": 0.211}, {"formula": "N2", "space_group": "P4_2/mnm", "share_of_atoms": 0.121, "formation_energy_eV_per_atom": -0.047, "structure_is_from": "the Materials Project"}], "energy_above_that_mixture_meV_per_atom": 392}, "measured": ["Measured at 100 K: a = 6.595 Å, b = 13.492 Å, c = 7.203 Å and β = 113.08° (Kubicki, Acta Crystallographica C, 2005; COD 2015025). The relaxed volume is 6.1% smaller. In the measured cell, the relaxed fractional coordinates put every atom but H within 0.19 Å of its measured place, and every H within 0.34 Å. A measured place of H is often rough, above all where it was found with X-rays, which hardly see H and put it too near the atom that it is bonded to. One C atom's nearest C in the measured crystal lies at 1.36 Å, and in the relaxed one those two lie 1.39 Å apart. Either the calculation or the measurement may be at fault, since published coordinates are often much less sure than the cell."], "notes_on_the_results": {"notes": ["DFT reaches this structure both by itself and after a learned potential has taken the relaxation's first steps. No distortion of lower symmetry was looked for, except any that an order of spins or orbitals brings, so the crystal may be unstable against one.", "Its volume ends 6% smaller than in the measured structure from which it began. The calculation leaves out thermal and zero-point expansion.", "The strongest bonds, judged by their lengths, form separate C₈H₈O₄N₆ and H₂O groups, and the shortest contact between those is H–O at 1.56 Å. Between atoms other than H it is O–N at 2.61 Å.", "No moments survive from a start with parallel spins.", "The band gap is direct, at the zone-boundary point k = (0, 0, 0.5). Here k is in the reciprocal axes of the conventional cell."]}, "run_times": {"relaxation_and_ground_state": ["The learned potential PET-MAD, first guess at the structure, which DFT may not use (58 atoms): 48 s on 4 vCPUs (AMD EPYC).", "r²SCAN+rVV10 single point, 2 runs (58 atoms, 18 k-points, spin-polarised): 18 to 19 s each on 16 vCPUs (AMD EPYC).", "r²SCAN+rVV10 relaxation, 3 runs (58 atoms): from 22 s (90 k-points, 2 steps) to 54 s (18 k-points, 16 steps) on 16 vCPUs (AMD EPYC), summing to 1.9 min.", "r²SCAN+rVV10 single point with band energies, 3 runs (58 atoms, 18 k-points): from 11 s (bands at 10 k-points) to 33 s (bands at 57 k-points) on 16 vCPUs (AMD EPYC), summing to 64 s.", "Together these used 60 vCPU-minutes."]}}